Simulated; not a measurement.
{"formula": "NdPdAs", "space_group": "P6_3/mmc", "property": "orbital make-up of the electronic states", "method": {"name": "r²SCAN, with Löwdin's projections of the states", "program": "our DFT code", "known_error": "In our tests on 61 crystals, our DFT code and VASP agreed within 0.05 eV on a centre and 1 point on a share nine times in ten, but another choice of orbitals often changes a share by 10 to 60% of itself, and typically moves a centre by 0.1 eV, or by 0.3 for an early metal's d and 0.7 for a metal's p."}, "notes": ["Our DFT code projects the states on free atoms' orbitals, made orthogonal by Löwdin's method, and our own script averages over energy, so counts and shares are approximate.", "A shell's centre is the mean energy of the middle 80% of its filled states, over all its element's atoms, and its marks are the means around their 10% and 90% points. Its count includes its share of the bonds, so a formally empty shell has one too.", "Energies are from the Fermi level, and states are counted down to −12 eV, or −17 for Nd 5d, As 4s and As 4p. A shell may have gaps between its marks, so its centre is a mean and needn't be a level. Weight in a distant band can pull a mark far out, and the centre too.", "Densities of states are of both spins, and are converged to about 5%, except beside narrow peaks and in dips. Those at the Fermi level are averaged over about 0.1 eV, so beside a steep edge they take in its tail.", "The rest of the states lies in shells that aren't named, such as most elements' outer s, or in no orbital, as between the atoms. Most metals' empty p shells aren't projected on, so their neighbours' counts and shares take in part of that weight.", "The d shell of Nd is wide enough to take in part of the neighbours' states, so its weight in the filled states and at the Fermi level can be too high.", "The remaining notes are on the crystal's structure and ground state.", "Nd is calculated as trivalent, with its 4f electrons held in the core, so their moment and levels are left out. Its PAW file is pslibrary's, regenerated with an added f projector that was set by agreement with VASP."], "values": {"filled_shells": {"Nd 5d": {"electrons_per_atom": 2.0, "centre_eV": -3.2, "lower_mark_eV": null, "upper_mark_eV": -1.1}, "Pd 4d": {"electrons_per_atom": 9.3, "centre_eV": -3.69, "lower_mark_eV": -5.2, "upper_mark_eV": -2.0}, "As 4s": {"electrons_per_atom": 1.5, "centre_eV": -11.75, "lower_mark_eV": -12.0, "upper_mark_eV": -8.6}, "As 4p": {"electrons_per_atom": 3.9, "centre_eV": -3.59, "lower_mark_eV": -5.6, "upper_mark_eV": -1.3}}, "states_at_the_fermi_level_per_eV_per_atom": 0.28, "mean_states_per_eV_per_atom_in_ranges_from_the_fermi_level": {"−1.5 to 0 eV": 0.36, "−0.3 to 0 eV": 0.11, "0 to 0.3 eV": 0.74, "0 to 1.5 eV": 0.44}, "shares_at_the_fermi_level_percent": {"Nd 5d": 68, "As 4p": 10, "Pd 4d": 8, "As 4s": 1, "the rest": 13}, "states_at_the_fermi_level_per_eV_per_atom_of_its_element": {"Nd 5d": 0.57, "Pd 4d": 0.064, "As 4s": 0.006, "As 4p": 0.084}}, "structure": {"cell": {"a": 4.352, "c": 7.854}, "sites": [["Nd", "2a", 0, 0, 0], ["Pd", "2c", "1/3", "2/3", 0.25], ["As", "2d", "1/3", "2/3", 0.75]], "relaxed_in": "r²SCAN", "starting_structure": "a calculated one from the Materials Project"}, "ground_state": {"method": "r²SCAN", "program": "our DFT code", "energy_above_hull_meV_per_atom": 0, "magnetic_order_without_4f_moments": "none"}, "notes_on_the_results": {"notes": ["Part of Nd 5d lies far down, among the s bands, which pull its lower mark down to −8.0 eV, so that isn't given as a value.", "Within 1.5 eV of the Fermi level the density of states, per eV and atom and averaged over about 0.1 eV, is highest (1.18) at the lower end of that range. Within 1.5 eV of the Fermi level it is lowest (0.075) at −0.25 eV.", "The remaining notes are on the crystal's structure and ground state.", "The crystal's relaxation began in space group P6_3mc with 6 atoms in the primitive cell, and ended within 0.03 Å of the higher symmetry of space group P6_3/mmc."]}, "run_times": {"this_property": ["Our DFT code, r²SCAN single point with density of states (6 atoms, 500 k-points, 2,601-point k-mesh for the density of states): 51 s on 4 vCPUs (AMD EPYC)."]}}